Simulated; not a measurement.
{"formula": "DyAgTe2", "space_group": "P-42_1m", "property": "second-order optical susceptibility", "method": {"name": "r²SCAN perturbation theory to third order, for the electrons at low frequency with the ions held, on the structure from r²SCAN+rVV10", "program": "Our DFT code, with our own scripts for the figures over directions", "known_error": "In our tests on CdTe, ZnGeP₂, GaAs and ZnO, whose gaps in r²SCAN are under 1.5 eV, the largest entries were 1.2, 1.2, 1.35 and 3.2 times those measured with infrared light (ZnO's by Zu et al., arXiv:2304.14532), and a smaller entry was far rougher."}, "notes": ["The response has local fields but no excitons, and keeps r²SCAN's own gap, which is about 1.1 eV on its k-mesh, though a mesh can miss the band edges.", "d is half of χ⁽²⁾, in Voigt's notation with x, y and z along a, b and c. Symmetry, and Kleinman's at low frequency, gives the entries that aren't listed, and all change sign in the inverted crystal.", "A powder's d is Kurtz and Perry's root mean square over orientations, which ignores phase matching. The largest d is a size, without its sign.", "The tests that give the known error had no compound of Dy.", "The values leave out spin–orbit coupling.", "The remaining notes are on the crystal's structure and ground state.", "Dy is calculated as trivalent, with its 4f electrons held in the core, so their moment and levels are left out. Its PAW file is pslibrary's, regenerated with an added f projector that was set by agreement with VASP.", "r²SCAN+rVV10 puts Cu's and Ag's filled d levels too high, so such a compound's gap is typically 0.6 to 1.1 eV too narrow, and can close.", "The ground state's values with spin–orbit coupling are our DFT code's without it, plus the changes that VASP finds in r²SCAN, since our DFT code can't add it with our PAW files that hold 4f electrons in the core."], "caution": "The crystal's structure or ground state is in some doubt; see the notes after the results.", "structure": {"cell": {"a": 7.088, "c": 4.623}, "sites": [["Ag", "2a", 0, 0, 0], ["Dy", "2c", 0, 0.5, 0.1953], ["Te", "4e", 0.203, 0.703, 0.7096]], "relaxed_in": "r²SCAN+rVV10", "starting_structure": "a calculated one from the Materials Project"}, "values": {"powder_d_pm_per_V": 2.65, "largest_d_with_pump_and_harmonic_polarised_alike_pm_per_V": 3.62, "light_polarised_for_that_d": "at θ = 55° from z and φ = 45° from x", "d_pm_per_V": {"d14": -3.14}, "refractive_indices_for_light_polarised": {"across c": 3.196, "along c": 3.062}, "miller_ratio_pm_per_V": 0.004}, "ground_state": {"method": "r²SCAN+rVV10", "program": "our DFT code", "energy_above_hull_meV_per_atom": 0, "magnetic_order_without_4f_moments": "none"}, "notes_on_the_results": {"notes": ["Miller's ratio is the powder's d over the cube of the mean linear susceptibility. The run bounds its own numerical error at 0.13 pm/V in an entry of d.", "The remaining notes are on the crystal's structure and ground state.", "Learned potentials relaxed some other structures of this formula and put them higher, and DFT didn't calculate them, so one may still be lower."]}, "run_times": {"this_property": ["Our DFT code, r²SCAN DFPT Raman tensors and χ⁽²⁾ with their ground state (8 atoms, 80 k-points, 640-point k-mesh for the field's response in a reduced basis): 17 min on 16 vCPUs (Intel Xeon)."]}}